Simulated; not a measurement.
{"formula": "Ga2BiAs", "space_group": "P-4m2", "property": "Bader charges", "method": {"name": "r²SCAN+rVV10, with Bader's analysis of the density", "program": "our DFT code", "known_error": "In our tests on over 100 crystals, our DFT code's and VASP's mean charges of an element differed by 0.01 e in the median, and by about 0.3 e at most, in perchlorates, where our DFT code's match a calculation with all the electrons."}, "notes": ["A Bader charge is not an oxidation state: in a salt it's usually smaller, and in an alloy it also counts how the atoms share the space.", "Our own script averages the atoms' charges, and gives any maximum of the density on a bond between two like atoms of a non-metal or metalloid to those atoms.", "Electrons between the atoms, as in an electride, count as an atom's unless the density has a maximum there.", "The values leave out spin–orbit coupling."], "caution": "The crystal's structure or ground state is in some doubt; see the notes after the results.", "values": {"mean_charges_e": {"Ga": 0.52, "Bi": -0.32, "As": -0.71}, "mean_basin_volumes_Å3": {"Ga": 19.6, "Bi": 37.2, "As": 30.5}}, "structure": {"cell": {"a": 4.217, "c": 6.018}, "sites": [["Ga", "2g", 0, 0.5, 0.2746], ["Bi", "1a", 0, 0, 0], ["As", "1c", 0.5, 0.5, 0.5]], "relaxed_in": "r²SCAN+rVV10", "starting_structure": "a calculated one from the Materials Project"}, "ground_state": {"method": "r²SCAN+rVV10", "program": "our DFT code", "energy_above_hull_meV_per_atom": 68, "magnetic_order": "none"}, "notes_on_the_results": {"notes": ["The remaining notes are on the crystal's structure and ground state.", "Learned potentials relaxed some other structures of this formula and put them higher, and DFT didn't calculate them, so one may still be lower.", "The ground state's bands, in r²SCAN+rVV10, touch or overlap only slightly, and that functional can close a real gap."]}, "run_times": {"this_property": ["Our DFT code, r²SCAN+rVV10 single point with Bader charges (4 atoms, 1,936 k-points): 18 s on 4 vCPUs (AMD EPYC)."]}}